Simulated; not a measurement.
{"formula": "CaNiSi2", "space_group": "Cmcm", "property": "Raman spectrum", "method": {"name": "harmonic modes at Γ, from force constants by perturbation theory in r²SCAN", "program": "The DFT code, with our own scripts for the modes and their symmetries", "known_error": "In our tests on 8 metals, half of 23 measured Raman lines were met within 2.1%, but three were 13 to 15% off."}, "notes": ["Only a few kinds of bond are examined in naming a mode's motion, so it may also stretch others.", "The lines' areas aren't calculated.", "The k-points can move a metal's low modes far: in our tests a denser mesh raised one by half in one metal, and made a large imaginary one real in another."], "caution": "Some of these results are doubtful; see the notes after them.", "structure": {"cell": {"a": 4.083, "b": 16.766, "c": 3.896}, "sites": [["Ca", "4c", 0, 0.1078, 0.25], ["Ni", "4c", 0, 0.3224, 0.25], ["Si", "4c", 0, 0.4591, 0.25], ["Si", "4c", 0, 0.7507, 0.25]], "relaxed_in": "r²SCAN", "starting_structure": "a calculated one from the Materials Cloud three-dimensional crystals database, as copied in the data set Massive Atomic Diversity"}, "values": {"lines_allowed_by_symmetry": 12, "strongest_line_cm-1": null, "strongest_line_percent_of_area": null, "strongest_line_efficiency_1e-9_per_cm_per_sr": null, "total_efficiency_1e-9_per_cm_per_sr": null, "lines": [{"frequency_cm-1": 119, "symmetry": "B1g", "kinetic_energy_and_motion": "Ni 68%, Si 29%; stretches Si–Si"}, {"frequency_cm-1": 158, "symmetry": "B3g", "kinetic_energy_and_motion": "Ni 76%, Si 22%"}, {"frequency_cm-1": 164, "symmetry": "B1g", "kinetic_energy_and_motion": "Ca 60%, Si 38%"}, {"frequency_cm-1": 187, "symmetry": "B3g", "kinetic_energy_and_motion": "Ca 94%"}, {"frequency_cm-1": 197, "symmetry": "Ag", "kinetic_energy_and_motion": "Ca 99%"}, {"frequency_cm-1": 227, "symmetry": "Ag", "kinetic_energy_and_motion": "Ni 93%"}, {"frequency_cm-1": 247, "symmetry": "B1g", "kinetic_energy_and_motion": "Si 69%, Ca 26%"}, {"frequency_cm-1": 290, "symmetry": "Ag", "kinetic_energy_and_motion": "Si 97%; stretches Ni–Si"}, {"frequency_cm-1": 293, "symmetry": "B1g", "kinetic_energy_and_motion": "Si 64%, Ni 26%; stretches Ni–Si and Si–Si"}, {"frequency_cm-1": 342, "symmetry": "B3g", "kinetic_energy_and_motion": "Si 74%, Ni 23%; stretches Si–Si and Ni–Si"}, {"frequency_cm-1": 414, "symmetry": "B3g", "kinetic_energy_and_motion": "Si 98%; stretches Si–Si"}, {"frequency_cm-1": 428, "symmetry": "Ag", "kinetic_energy_and_motion": "Si 96%; stretches Ni–Si and Si–Si"}], "optical_modes_by_where_symmetry_allows_them": {"Raman": "4Ag + 4B1g + 4B3g", "infrared": "3B1u + 3B2u + 3B3u"}}, "ground_state": {"method": "r²SCAN", "program": "dft", "energy_above_hull_meV_per_atom": 0, "magnetic_order": "none"}, "notes_on_the_results": {"notes": ["In r²SCAN the crystal has no gap, so any laser would be in resonance.", "A separate calculation of its harmonic spectrum, by frozen waves, found no imaginary mode at its own wavevectors."]}, "run_times": {"this_property": ["r²SCAN DFPT Γ-point phonons with their ground state (8 atoms, 630 k-points): 9.2 min on 16 vCPUs (AMD EPYC)."]}}